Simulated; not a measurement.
{"series": "The ions of MMe(NH2)3, in the gas", "what_changes": "the central atom, M", "about": "These values are gathered from the members' own records, and the series may have further members that aren't given here. A pair of members is compared in the methods that have both. The methods disagree on it if two put it in opposite orders, each by more than any stated margin, and it's otherwise too close to tell if one is within that margin. Signs are counted likewise. A percentage is null where the mean size is within the margin. Agreement between methods doesn't show that they're right.", "quantities": [{"quantity": "the vertical ionisation energy, in eV", "methods_and_checks": ["Single points in PySCF, in a triple-zeta basis with diffuse functions (quadruple zeta for CCSD(T)), on ωB97X-D3(BJ) structures, with a shared spin–orbit shift and, unless the value is vertical, zero-point energy. A member may never have been made. The check that follows covers only the members that are marked as within it. On 58 measured vertical ionisation energies of main-group molecules (all closed-shell, and mostly halides, hydrides and organics), ωB97M-V is off by a mean of 0.14 eV (1.3%), which passes the limit of 3% that was set beforehand, as do its trends."], "members": [{"member": "SiMe(NH2)3", "ωB97M-V": 9.14, "PBE0-D3(BJ)": 8.76, "r²SCAN-D4": 8.48, "B2GP-PLYP-D3(BJ)": 9.04, "CCSD(T)": 9.21}, {"member": "GeMe(NH2)3", "ωB97M-V": 9.1, "PBE0-D3(BJ)": 8.73, "r²SCAN-D4": 8.44, "B2GP-PLYP-D3(BJ)": 8.99, "CCSD(T)": 9.12}, {"member": "SnMe(NH2)3", "ωB97M-V": 8.97, "PBE0-D3(BJ)": 8.58, "r²SCAN-D4": 8.27, "B2GP-PLYP-D3(BJ)": 8.85, "CCSD(T)": 8.96}], "agreement": {"margin": 0.05, "all methods": {"on_each_member's_sign": {"agree": 3, "disagree": 0}, "on_each_pair's_order": {"agree": 2, "disagree": 0, "too_close_to_tell": 1}}, "PBE0-D3(BJ) against ωB97M-V": {"on_each_member's_sign": {"agree": 3, "disagree": 0}, "on_each_pair's_order": {"agree": 2, "disagree": 0, "too_close_to_tell": 1}, "mean_difference": -0.38, "mean_absolute_difference_as_percent_of_the_mean_size": 4.2, "mean_absolute_difference_in_changes_between_members_as_percent_of_their_mean_size": 11.8}, "r²SCAN-D4 against ωB97M-V": {"on_each_member's_sign": {"agree": 3, "disagree": 0}, "on_each_pair's_order": {"agree": 2, "disagree": 0, "too_close_to_tell": 1}, "mean_difference": -0.673, "mean_absolute_difference_as_percent_of_the_mean_size": 7.4, "mean_absolute_difference_in_changes_between_members_as_percent_of_their_mean_size": 23.5}, "B2GP-PLYP-D3(BJ) against ωB97M-V": {"on_each_member's_sign": {"agree": 3, "disagree": 0}, "on_each_pair's_order": {"agree": 2, "disagree": 0, "too_close_to_tell": 1}, "mean_difference": -0.11, "mean_absolute_difference_as_percent_of_the_mean_size": 1.2, "mean_absolute_difference_in_changes_between_members_as_percent_of_their_mean_size": 11.8}, "CCSD(T) against ωB97M-V": {"on_each_member's_sign": {"agree": 3, "disagree": 0}, "on_each_pair's_order": {"agree": 2, "disagree": 0, "too_close_to_tell": 1}, "mean_difference": 0.0267, "mean_absolute_difference_as_percent_of_the_mean_size": 0.4, "mean_absolute_difference_in_changes_between_members_as_percent_of_their_mean_size": 47.1}}}, {"quantity": "the adiabatic ionisation energy, in eV", "methods_and_checks": ["Single points in PySCF, in a triple-zeta basis with diffuse functions (quadruple zeta for CCSD(T)), on ωB97X-D3(BJ) structures, with a shared spin–orbit shift and, unless the value is vertical, zero-point energy. A member may never have been made. Each ion has the lowest form that any start reached. Other isomers weren't searched for, and may lie lower. The check that follows covers only the members that are marked as within it. On 34 measured adiabatic ionisation energies of main-group molecules (mostly small hydrides, halides and alkyls, and none of Ga, In, Sn or Zn), ωB97M-V is off by a mean of 0.16 eV (1.6%), which passes the limit of 3% that was set beforehand, as do its trends."], "members": [{"member": "SiMe(NH2)3", "ωB97M-V": 8.48, "PBE0-D3(BJ)": 8.21, "r²SCAN-D4": 8.05, "B2GP-PLYP-D3(BJ)": 8.43, "CCSD(T)": 8.6}, {"member": "GeMe(NH2)3", "ωB97M-V": 8.37, "PBE0-D3(BJ)": 8.11, "r²SCAN-D4": 7.99, "B2GP-PLYP-D3(BJ)": 8.32, "CCSD(T)": 8.48}, {"member": "SnMe(NH2)3", "ωB97M-V": 8.25, "PBE0-D3(BJ)": 7.98, "r²SCAN-D4": 7.85, "B2GP-PLYP-D3(BJ)": 8.2, "CCSD(T)": 8.33}], "agreement": {"margin": 0.05, "all methods": {"on_each_member's_sign": {"agree": 3, "disagree": 0}, "on_each_pair's_order": {"agree": 3, "disagree": 0}}, "PBE0-D3(BJ) against ωB97M-V": {"on_each_member's_sign": {"agree": 3, "disagree": 0}, "on_each_pair's_order": {"agree": 3, "disagree": 0}, "mean_difference": -0.267, "mean_absolute_difference_as_percent_of_the_mean_size": 3.2, "mean_absolute_difference_in_changes_between_members_as_percent_of_their_mean_size": 4.3}, "r²SCAN-D4 against ωB97M-V": {"on_each_member's_sign": {"agree": 3, "disagree": 0}, "on_each_pair's_order": {"agree": 3, "disagree": 0}, "mean_difference": -0.403, "mean_absolute_difference_as_percent_of_the_mean_size": 4.8, "mean_absolute_difference_in_changes_between_members_as_percent_of_their_mean_size": 21.7}, "B2GP-PLYP-D3(BJ) against ωB97M-V": {"on_each_member's_sign": {"agree": 3, "disagree": 0}, "on_each_pair's_order": {"agree": 3, "disagree": 0}, "mean_difference": -0.05, "mean_absolute_difference_as_percent_of_the_mean_size": 0.6, "mean_absolute_difference_in_changes_between_members_as_percent_of_their_mean_size": 0.0}, "CCSD(T) against ωB97M-V": {"on_each_member's_sign": {"agree": 3, "disagree": 0}, "on_each_pair's_order": {"agree": 3, "disagree": 0}, "mean_difference": 0.103, "mean_absolute_difference_as_percent_of_the_mean_size": 1.2, "mean_absolute_difference_in_changes_between_members_as_percent_of_their_mean_size": 17.4}}}, {"quantity": "the peak of the total cross section for ionisation by electrons, in Å²", "methods_and_checks": ["The binary-encounter-Bethe (BEB) model, on PySCF's Hartree–Fock orbitals with its threshold moved to DFT's ionisation energy, or on G₀W₀'s levels from ωB97X-D3(BJ). Both have core potentials beyond Ne. On 13 measured peak cross sections of main-group molecules (etchants, CO2 and halides of Si, Ga, Ge and Sn), BEB on Hartree–Fock's levels is off by a mean of 1.54 Å² (20.6%), and it misses the limits that were set beforehand (20% in values, 50% in their differences, and 85% of those with the right sign). On those 13, BEB on G₀W₀'s levels is off by 22.7%, and misses the limits too. On 7 more (alcohols, oxides of nitrogen and C2H2), which are too few to judge, the two are off by 12.5% and 20.6%, or 16.1% and 19.5% with a rough value for SiMe4."], "members": [{"member": "SiMe(NH2)3", "BEB on Hartree–Fock's levels": 13.5, "BEB on G₀W₀'s levels": 15.0}, {"member": "GeMe(NH2)3", "BEB on Hartree–Fock's levels": 13.7, "BEB on G₀W₀'s levels": 15.2}, {"member": "SnMe(NH2)3", "BEB on Hartree–Fock's levels": 14.3, "BEB on G₀W₀'s levels": 15.9}], "agreement": {"BEB on G₀W₀'s levels against BEB on Hartree–Fock's levels": {"on_each_member's_sign": {"agree": 3, "disagree": 0}, "on_each_pair's_order": {"agree": 3, "disagree": 0}, "mean_difference": 1.53, "mean_absolute_difference_as_percent_of_the_mean_size": 11.1, "mean_absolute_difference_in_changes_between_members_as_percent_of_their_mean_size": 12.5}}}, {"quantity": "the mean static electronic polarisability, in Å³", "methods_and_checks": ["ωB97M-V without its VV10 term, in PySCF, with all electrons in x2c-TZVPPall and diffuse functions. The polarisability is the electronic part alone, from the dipole in small static fields. The check that follows covers only the members that are marked as within it. On 16 measured polarisabilities (of hydrides, halides, three metallocenes and OsO4), ωB97M-V is off by a mean of 0.31 Å³ (3.6%), which passes the limit of 6% that was set beforehand, as do its trends."], "members": [{"member": "SiMe(NH2)3", "ωB97M-V": 9.71}, {"member": "GeMe(NH2)3", "ωB97M-V": 10.5}, {"member": "SnMe(NH2)3", "ωB97M-V": 11.9}]}]}